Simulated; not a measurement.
{"formula": "Ca3IrIn3Sn2", "space_group": "P-62m", "property": "surface energy and work function", "of": {"face": "(1 1 -2 0)", "terminations": ["2 In, with IrSn2 at 0.88 Å beneath it as cut", "In, with 2 Ca at 0.25 Å beneath it as cut"]}, "method": {"name": "r²SCAN on a slab", "program": "dft", "known_error": "In our r²SCAN tests, work functions were 0.2 eV too low on average and up to 0.7 (37 faces of 16 crystals), and five elements' mean surface energies within 21% of measurement; compounds' are untested."}, "notes": ["The surface stress is rough: in our test on one face of a metal, it went from 0.8 to 1.9 N/m with the mesh and the thickness.", "The cut breaks 16.9 Ca–In (3.46 to 3.60 Å), 6.7 Ca–Sn (3.24 Å), 6.7 In–Sn (2.99 Å) and 1.7 Ca–Ir (3.03 Å) bonds per nm², for the two new faces together.", "The slab's two sides differ, so its energy and stress are their means, and any pair of numbers is in the order of the terminations.", "The slab is bare and stoichiometric. A learned potential (PET-OMat) chose its cut and starting positions, from which r²SCAN relaxed it, with its middle held. A reconstruction may have been missed, and no other thickness was tried.", "The values leave out spin–orbit coupling."], "values": {"mean_surface_energy_J_per_m2": 0.75, "work_function_eV": [4.36, 2.87], "mean_tensile_surface_stress_averaged_over_directions_N_per_m": 0.5, "outer_atoms_move_out_from_slab_middle_A": [{"In": -0.13}, {"In": -0.21}]}, "structure": {"cell": {"a": 7.605, "c": 4.499}, "sites": [["Ca", "3f", 0.3979, 0, 0], ["Ir", "1a", 0, 0, 0], ["In", "3g", 0.7676, 0, 0.5], ["Sn", "2d", "1/3", "2/3", 0.5]], "relaxed_in": "r²SCAN", "starting_structure": "a calculated one from the Alexandria database", "slab": {"atoms": 27, "thickness_A": 11.4, "surface_cell": {"a": 4.5, "b": 13.17, "gamma": 90.0}}}, "ground_state": {"method": "r²SCAN", "program": "dft", "energy_above_hull_meV_per_atom": 30, "magnetic_order": "none"}, "notes_on_the_results": {"notes": ["Another cut of this face gives 0.83 J/m², as the mean of its two sides."]}, "run_times": {"this_property": ["The learned potential PET-OMat, first guess at the structure, which DFT may not use (9 atoms): 11 s on 4 vCPUs (AMD EPYC).", "The learned potential PET-OMat, screening and relaxations of candidate slabs, 3 runs (at most 112 atoms): from 24 s (1 face) to 3.7 min (11 faces) on 16 vCPUs, summing to 4.9 min.", "r²SCAN relaxation in a fixed cell, 4 runs (cell with vacuum): from 45 s (27 atoms, 25 k-points, 5 steps) to 7.6 min (54 atoms, 18 k-points, 6 steps) on 16 vCPUs (Intel Xeon), summing to 11 min.", "r²SCAN single point, 5 runs: from 34 s (27 atoms, 64 k-points, cell with vacuum) to 2.1 min (54 atoms, 39 k-points, cell with vacuum) on 16 vCPUs, summing to 6.5 min.", "r²SCAN single point, 3 runs (9 atoms): from 53 s (960 k-points) to 3.5 min (1,040 k-points) on 4 vCPUs (Intel Xeon), summing to 7.7 min.", "Together these used 6.5 vCPU-hours.", "These runs were for 4 cuts of its faces together."]}}